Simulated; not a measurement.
{"formula": "C14H14CuN2O6", "space_group": "P-1", "property": "relaxed structure and formation energy", "method": {"name": "r²SCAN+rVV10", "program": "dft", "known_error": "On molecular and organic crystals with hydrogen in our tests, none with a Hubbard U, it put 14 formation energies 0.1 eV per atom below their measured enthalpies, and made volumes 5% too small, on average. Its competing phases and elements may have used any of our builds. Put on one zero, their energies agreed within 0.13 meV per atom in nine of ten, but about one magnetic run in fifty ended in another state."}, "notes": ["The hull is built from a list of measured and predicted phases of these elements, in the same method. Most of those were relaxed by a learned potential and then loosely by DFT, which in a few left the potential's cell as it was.", "In our tests the cohesive energies of 22 transition metals missed by 0.4 eV per atom on average, and a compound carries its elements' errors in proportion.", "The formation energy leaves out zero-point energy, which matters with so much hydrogen.", "An organic compound can lie far above the hull and still keep, since its bonds change only over high barriers.", "The groups are judged by their atoms' distances, and leave out bonds to metals.", "A label such as N1 counts that element's sites, in the structure's order.", "The formation energy is relative to N₂ molecules, H₂ molecules, fcc Cu, graphite and O₂ molecules.", "Our list of phases has no other structure of this formula, so none was compared.", "r²SCAN binds monovalent Cu in oxides too weakly against divalent Cu and the metal, by about 0.1 eV for each Cu atom in our test against measurement. So it makes Cu₂O unstable against CuO and Cu, though the real one is stable.", "Without a U, the gap in r²SCAN+rVV10 of a compound with moments on an open d shell can be several times too narrow.", "r²SCAN+rVV10 can choose the wrong magnetic order, or give one to a crystal that really has none."], "caution": "Some of these results are doubtful; see the notes after them.", "structure": {"cell": {"a": 8.424, "b": 8.946, "c": 9.839, "alpha": 99.87, "beta": 95.77, "gamma": 93.43}, "sites": [["N", "2i", 0.1159, 0.3003, 0.1649], ["N", "2i", 0.2973, 0.1359, 0.3457], ["H", "2i", 0.0715, 0.8365, 0.7927], ["H", "2i", 0.0833, 0.7501, 0.211], ["H", "2i", 0.1635, 0.0824, 0.497], ["H", "2i", 0.1445, 0.5246, 0.8141], ["H", "2i", 0.2124, 0.8712, 0.0343], ["H", "2i", 0.1847, 0.3436, 0.7297], ["H", "2i", 0.2576, 0.8207, 0.4843], ["H", "2i", 0.2956, 0.4357, 0.1081], ["H", "2i", 0.3123, 0.1306, 0.8103], ["H", "2i", 0.3868, 0.9942, 0.9063], ["H", "2i", 0.4197, 0.4952, 0.8064], ["H", "2i", 0.4377, 0.1738, 0.192], ["H", "2i", 0.4544, 0.7384, 0.3172], ["H", "2i", 0.4685, 0.3075, 0.9458], ["Cu", "2i", 0.2172, 0.3408, 0.36], ["C", "2i", 0.0219, 0.786, 0.8734], ["C", "2i", 0.0268, 0.7374, 0.1051], ["C", "2i", 0.0407, 0.5717, 0.4777], ["C", "2i", 0.0981, 0.8056, 0.0076], ["C", "2i", 0.1188, 0.3491, 0.9337], ["C", "2i", 0.1847, 0.3669, 0.0712], ["C", "2i", 0.2012, 0.4207, 0.8302], ["C", "2i", 0.2491, 0.0407, 0.4271], ["C", "2i", 0.3038, 0.8966, 0.4204], ["C", "2i", 0.4031, 0.093, 0.2564], ["C", "2i", 0.4119, 0.8513, 0.327], ["C", "2i", 0.4211, 0.0934, 0.8614], ["C", "2i", 0.4647, 0.9515, 0.2441], ["C", "2i", 0.4629, 0.4849, 0.5659], ["O", "2i", -0.0029, 0.3005, 0.4699], ["O", "2i", 0.1401, 0.5476, 0.3894], ["O", "2i", 0.337, 0.3975, 0.5493], ["O", "2i", 0.3658, 0.4551, 0.8786], ["O", "2i", 0.4668, 0.4526, 0.3184], ["O", "2i", 0.493, 0.2094, 0.9709]], "relaxed_in": "r²SCAN+rVV10", "before_relaxation": {"source": "a measured one from the Crystallography Open Database", "space_group": "P-1", "cell": {"a": 8.655, "b": 9.05, "c": 9.927, "alpha": 100.64, "beta": 95.35, "gamma": 94.58}, "sites": [["N", "2i", 0.119, 0.3083, 0.1668], ["N", "2i", 0.2906, 0.1428, 0.3451], ["H", "2i", 0.0628, 0.8261, 0.8078], ["H", "2i", 0.0639, 0.7527, 0.1952], ["H", "2i", 0.1632, 0.0794, 0.4853], ["H", "2i", 0.1636, 0.5164, 0.8238], ["H", "2i", 0.1862, 0.8564, 0.0289], ["H", "2i", 0.1873, 0.3511, 0.7418], ["H", "2i", 0.2502, 0.8409, 0.4744], ["H", "2i", 0.2829, 0.433, 0.1], ["H", "2i", 0.3394, 0.1225, 0.8018], ["H", "2i", 0.3896, 0.9952, 0.8849], ["H", "2i", 0.4142, 0.4775, 0.8147], ["H", "2i", 0.4334, 0.1648, 0.2036], ["H", "2i", 0.4325, 0.7644, 0.3261], ["H", "2i", 0.4716, 0.284, 0.9503], ["Cu", "2i", 0.2185, 0.35, 0.3634], ["C", "2i", 0.0154, 0.7778, 0.873], ["C", "2i", 0.0166, 0.7363, 0.1027], ["C", "2i", 0.039, 0.5722, 0.4801], ["C", "2i", 0.0876, 0.7989, 0.0049], ["C", "2i", 0.1242, 0.3506, 0.9361], ["C", "2i", 0.1871, 0.3713, 0.0721], ["C", "2i", 0.2057, 0.4197, 0.833], ["C", "2i", 0.2377, 0.0482, 0.4241], ["C", "2i", 0.2894, 0.9064, 0.4183], ["C", "2i", 0.3968, 0.0979, 0.2596], ["C", "2i", 0.397, 0.8617, 0.3311], ["C", "2i", 0.4291, 0.0853, 0.8503], ["C", "2i", 0.4553, 0.9588, 0.2491], ["C", "2i", 0.4659, 0.4846, 0.5668], ["O", "2i", 0.0026, 0.3033, 0.4677], ["O", "2i", 0.1414, 0.553, 0.3969], ["O", "2i", 0.3384, 0.4037, 0.5504], ["O", "2i", 0.368, 0.446, 0.8761], ["O", "2i", 0.4573, 0.4605, 0.3208], ["O", "2i", 0.4953, 0.1993, 0.9638]]}}, "values": {"formation_energy_eV_per_atom": -0.339, "energy_above_hull_meV_per_atom": 227, "cohesive_energy_eV_per_atom": 4.97, "band_gap_eV": 1.28, "gap_is_direct": true, "least_direct_gap_eV": 1.28, "density_g_per_cm3": 1.7, "volume_Å3_per_atom": 9.79, "magnetic_order": "ferromagnetic", "kind_of_order_is_decided_in_this_method": false, "net_moment_μB_per_formula_unit": 1.0, "covalent_groups_of_non_metals_per_formula_unit": {"C6H7NO": 2, "C2O4": 1}, "dimensions_of_bonding": 1, "is_polar": false, "nearest_neighbours_Å": {"H–O": 0.98, "H–C": 1.08, "C–O": 1.24, "N–C": 1.34, "C–C": 1.39, "N–Cu": 1.98}, "neighbours": {"N1 and N2": "2 C at 1.34 Å (120° apart) and 1 Cu at 1.98 Å", "H1, H2, H3, H4, H5, H6, H7, H8, H9, H10, H12 and H13": "1 C at 1.08 to 1.10 Å", "H11": "1 O at 0.99 Å, facing 1 O at 1.74 Å (O–H···O 172°)", "H14": "1 O at 0.98 Å, facing 1 O at 1.80 Å (O–H···O 162°)", "Cu": "2 N at 1.98 Å and 4 O (2 at 1.98 to 2.00 and 2 at 2.28 to 2.38 Å) [CuN₂O₄ octahedron, uneven bonds, angles 76 to 99°]", "C1, C6, C8 and C10": "1 H at 1.08 to 1.09 Å, 1 N at 1.34 Å and 1 C at 1.39 Å (N–C–C 122°)", "C2, C4, C9 and C11": "1 H at 1.08 to 1.09 Å and 2 C at 1.39 Å (C–C–C 119 to 120°)", "C3 and C14": "2 O at 1.24 to 1.27 Å (124 to 125° apart) and 1 C at 1.55 to 1.57 Å", "C5 and C13": "3 C at 1.39 to 1.51 Å", "C7 and C12": "2 H at 1.09 to 1.10 Å (106 to 108° apart), 1 O at 1.42 Å and 1 C at 1.50 to 1.51 Å (O–C–C 110 to 111°)", "O1 and O5": "1 C at 1.24 to 1.25 Å and 1 Cu at 2.28 to 2.38 Å (C–O–Cu 107°)", "O2 and O3": "1 C at 1.26 to 1.27 Å and 1 Cu at 1.98 to 2.00 Å (C–O–Cu 116 to 119°)", "O4 and O6": "1 H at 0.98 to 0.99 Å and 1 C at 1.42 Å"}, "lowest_mixture_of_other_formulas": [{"formula": "(NH4)2CO3·H2O", "space_group": "Pnma", "share_of_atoms": 0.46, "formation_energy_eV_per_atom": -0.855, "structure_is_from": "OQMD"}, {"formula": "C", "share_of_atoms": 0.351}, {"formula": "H2O", "space_group": "R-3", "share_of_atoms": 0.162, "formation_energy_eV_per_atom": -1.067, "structure_is_from": "the Materials Project"}, {"formula": "Cu", "share_of_atoms": 0.027}], "energy_above_that_mixture_meV_per_atom": 227}, "measured": ["Measured at 173 K: a = 8.655 Å, b = 9.050 Å, c = 9.927 Å, α = 100.64°, β = 95.35° and γ = 94.58° (Acta Crystallographica E, 2007; COD 2212604). The relaxed volume is 4.3% smaller. In the measured cell, the relaxed fractional coordinates put every atom but H within 0.17 Å of its measured place, and every H within 0.32 Å. A measured place of H is often rough, above all where it was found with X-rays, which hardly see H and put it too near the atom that it is bonded to."], "notes_on_the_results": {"notes": ["DFT reaches this structure both by itself and after a learned potential has taken the relaxation's first steps. No distortion of lower symmetry was looked for, except any that an order of spins or orbitals brings, so the crystal may be unstable against one.", "The strongest bonds, judged by their lengths, form chains, and the shortest contact between those is H–O at 1.74 Å. Between atoms other than H it is O–O at 2.72 Å.", "The magnetic order is undecided, since the lowest states are too close to rank with confidence.", "The band gap is direct, at the zone-boundary point k = (0, 0, 0.5). Both edges of the gap belong to the minority spin. The valence bands are as high at Γ, to within 0.01 eV. Here k is in the reciprocal axes of the conventional cell."]}, "run_times": {"relaxation_and_ground_state": ["The learned potential PET-MAD, first guess at the structure, which DFT may not use (74 atoms): 66 s on 4 vCPUs (AMD EPYC).", "r²SCAN+rVV10 single point, 25 runs: from 7 s (74 atoms, 12 k-points, light settings) to 27 s (148 atoms, 9 k-points, spin-polarised, light settings) on 16 vCPUs, summing to 7.8 min.", "r²SCAN+rVV10 relaxation, 5 runs (spin-polarised): from 51 s (74 atoms, 12 k-points, 10 steps) to 2.1 min (74 atoms, 18 k-points, 17 steps) on 16 vCPUs (AMD EPYC), summing to 6.5 min.", "r²SCAN+rVV10 single point with band energies, 2 runs (74 atoms, 64 k-points, spin-polarised): 91 s (bands at 38 k-points) and 2.0 min (bands at 94 k-points) on 16 vCPUs (AMD EPYC).", "Together these used 4.9 vCPU-hours."]}}